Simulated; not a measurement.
{"formula": "Na2HgI4", "space_group": "Fd-3m", "property": "Bader charges", "method": {"name": "r²SCAN+rVV10, with Bader's analysis of the density", "program": "our DFT code", "known_error": "In our tests on over 100 crystals, our DFT code's and VASP's mean charges of an element differed by 0.01 e in the median, and by about 0.3 e at most, in perchlorates, where our DFT code's match a calculation with all the electrons."}, "notes": ["A Bader charge is not an oxidation state: in a salt it's usually smaller, and in an alloy it also counts how the atoms share the space.", "Our own script averages the atoms' charges, and gives any maximum of the density on a bond between two like atoms of a non-metal or metalloid to those atoms.", "The values leave out spin–orbit coupling.", "The remaining notes are on the crystal's structure and ground state.", "The gap of a halide in r²SCAN+rVV10 is typically 25 to 35% too narrow, by our tests.", "With spin–orbit coupling a gap in r²SCAN+rVV10 is usually too narrow, so it needn't be nearer the real one than the gap without."], "values": {"mean_charges_e": {"Na": 0.86, "Hg": 0.51, "I": -0.56}, "mean_basin_volumes_Å3": {"Na": 9.9, "Hg": 28.1, "I": 52.7}}, "structure": {"origin_choice": 2, "cell": {"a": 12.772}, "sites": [["Na", "16c", 0, 0, 0], ["Hg", "8b", 0.375, 0.375, 0.375], ["I", "32e", 0.2472, 0.2472, 0.2472]], "relaxed_in": "r²SCAN+rVV10", "starting_structure": "a calculated one from the Alexandria database"}, "ground_state": {"method": "r²SCAN+rVV10", "program": "our DFT code", "energy_above_hull_meV_per_atom": 31, "magnetic_order": "none"}, "run_times": {"this_property": ["Our DFT code, r²SCAN+rVV10 single point with Bader charges (14 atoms, 4×4×4 k-mesh): 50 s on 4 vCPUs (Intel Xeon)."]}}